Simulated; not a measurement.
{"formula": "Li2PrTbO2Se2", "space_group": "P4mm", "property": "refractive index and optical absorption", "method": {"name": "r²SCAN by independent particles, moved to HSE06's gap, without excitons, local fields, phonons or spin–orbit coupling", "program": "our DFT code", "known_error": "We have no test with 4f electrons held in the core, and in our tests on 54 other crystals with direct gaps over 1.2 eV, it missed the refractive index measured below the gap by 3% on average."}, "notes": ["The 4f electrons of Pr and Tb are held in the core, so every transition from or to them is missing, and the real crystal can absorb light below these onsets.", "The onsets share the error of HSE06's gap. In our tests on six semiconductors with 4f electrons in the core, HSE06's gap was narrower than the measured one, mostly an edge of absorption, by 0.35 eV on average and by up to 0.6.", "The remaining notes are on the crystal's structure and ground state.", "Pr and Tb are calculated as trivalent, with their 4f electrons held in the core, so those moments and levels are left out. Their PAW files are pslibrary's, regenerated with an added f projector that was set by agreement with VASP.", "The gap in r²SCAN is usually too narrow, unless a real 4f level lies inside it."], "structure": {"cell": {"a": 3.983, "c": 8.999}, "sites": [["Li", "2c", 0.5, 0, 0], ["Pr", "1a", 0, 0, 0.3723], ["Tb", "1b", 0.5, 0.5, 0.63], ["O", "2c", 0.5, 0, 0.5117], ["Se", "1a", 0, 0, 0.8278], ["Se", "1b", 0.5, 0.5, 0.1778]], "relaxed_in": "r²SCAN", "starting_structure": "a calculated one from the Open Quantum Materials Database"}, "values": {"refractive_index_at_long_wavelengths": 2.25, "electronic_permittivity": 5.06, "refractive_index_at_589_nm": 2.34, "refractive_index_at_589_nm_by_polarisation": {"across c": 2.37, "along c": 2.27}, "birefringence_at_long_wavelengths": 0.09, "birefringence_at_589_nm": 0.104, "abbe_number": 19, "onset_of_direct_absorption_at_1_per_μm_eV": 4.36, "onset_above_band_gap_eV": 0.85, "onset_of_direct_absorption_at_10_per_μm_eV": 4.52, "direct_absorption_at_589_nm_per_μm": 0, "efficiency_of_an_ideal_solar_cell_0.5_μm_thick_by_direct_absorption_percent": 0.2}, "ground_state": {"method": "r²SCAN", "program": "our DFT code", "energy_above_hull_meV_per_atom": 15, "magnetic_order_without_4f_moments": "none"}, "notes_on_the_results": {"notes": ["Every transition is moved up by 0.36 eV, which makes the least direct gap 3.51 eV, as in HSE06. That is also its band gap.", "The transition across r²SCAN's least direct gap, at Γ, is weak: its Kane energy 2|p|²/m is 0.37 eV, as a mean over polarisations (0.56 across c and 0.00 along c). That is summed over the 2 transitions within about 0.03 eV of the lowest. The first transition at that point whose mean Kane energy is 1 eV or more lies 0.89 eV higher.", "Direct absorption that is under 1 per μm, but can still matter in a thick piece, begins at the least direct gap of 3.51 eV.", "Some polarisation reaches 1 per μm at 4.35 eV, and at 4.54 eV all of them do, a spread of 0.19 eV. By axis, it is first reached at 4.35 eV across c and 4.54 eV along c.", "Up to 11 eV, the mean ε₂, smoothed by 0.1 eV, has peaks of 7.7 at 5.3 eV and 8.6 at 7.5 eV.", "The remaining notes are on the crystal's structure and ground state.", "Pr's filled 4f level can really lie above the anions' bands, and narrow the gap greatly. Tb's filled 4f level can really lie above the anions' bands, and narrow the gap greatly."]}, "run_times": {"this_property": ["Our DFT code, HSE06 single point with band energies, 2 runs (8 atoms, 75 k-points): 27 s (bands at 1 k-point) and 63 s (bands at 5 k-points) on 16 vCPUs (Intel Xeon).", "Our DFT code, r²SCAN single point with independent-particle optics (8 atoms, 128 k-points, 75 bands, k·p interpolation between the k-points): 46 s on 4 vCPUs (Intel Xeon).", "Our DFT code, r²SCAN single point with independent-particle optics (8 atoms, 128 k-points, 1 k-point for the optics, 25 empty bands): 19 s on 4 vCPUs (Intel Xeon).", "Together these used 28 vCPU-minutes."]}}